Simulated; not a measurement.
{"material": "amorphous SiO₂/largely crystalline HfO₂ with an oxide layer of 75% In and 25% Ge", "family": "dipole layers between amorphous silica and largely crystalline hafnia", "design": {"dopant": "Ge", "codopant": "In", "share": 75}, "added_cations_1e14_per_cm2": {"Ge": 1.81, "In": 5.44}, "method": "Learned potentials made this structure. NEP89 quenched the two films, and PET-MAD relaxed them, and then, with every mass set to 25 u, melted the middle of the stack at 5000 K, held it at 3200 K for 4.5 ps, cooled it to 1400 K in 9 ps and then to 100 K, and relaxed it. r²SCAN at 500 eV (PAW, Γ point, dipole correction) then relaxed it for up to 12 steps, towards 0.12 eV/Å. Atoms tagged 0 stayed where the potentials put them, and those tagged 2 moved as one body. The undoped stacks' and crystalline oxides' values were calculated beforehand in the DFT code, with the same PAW files. A threshold shift is the vacuum step of a blank, which is the same stack with a layer of HfO₂, less this stack's.", "check_against_measurements": "This method missed its check: for six elements, differences between mean shifts were 0.32 V off, where 0.25 was allowed and predicting no change gives 0.44. That supports a large change's direction, and not its size. The other quantities are unchecked. No measured shift was compared for Ge. No measured shift was compared for In.", "limits": "There is no silicon channel, gate metal or fixed charge, and the layer was put at the interface by hand. The potentials have no explicit long-range electrostatics. PET-MAD's energies favour large dipoles more than r²SCAN's do, so it probably exaggerates differences between layers. The slab's free faces can set its gap. The melt's height is fixed by an assumed volume for each oxide, which the added thickness mostly repeats.", "note": "This is one small glass. Its step scatters from glass to glass by 0.6 to 1.2 V, depending on the layer, so only the mean of many is a prediction. A state's shares are as the DFT code divides it among the atoms, and another division would give other shares.", "zero_of_the_shifts": "The blank only adds HfO₂ to HfO₂, which should shift nothing, yet its vacuum step lies 0.26 ± 0.05 V from that of the stack with no layer, for an unknown cause. So the zero of these shifts is unsure by about that much, and those from the blank were mostly more negative than the measured ones. This layer's mean shift is negative from the blank and positive from the stack with no layer, so the calculation doesn't show which way it moves a threshold.", "threshold_shift_of_all_cells_V": {"mean": -0.143, "standard_error": 0.076, "cells": 127, "mean_from_the_stack_with_no_layer": 0.118}, "r2SCAN": {"vacuum_step_hafnia_less_silica_eV": -1.064, "slab_gap_eV": 3.153, "highest_filled_state_shares": {"O": 0.95, "Si": 0.02, "Hf": 0.0, "In": 0.03, "Ge": 0.0}, "lowest_empty_state_shares": {"O": 0.58, "Si": 0.05, "Hf": 0.05, "In": 0.28, "Ge": 0.04}, "threshold_shift_V": -0.544, "largest_force_left_eV_per_angstrom": 0.06, "dopants": {"Ge": {"effective_coordination_number": 3.91, "oxygen_bond_angstrom": 1.766, "share_of_its_oxygens_on_Si": 0.62, "share_of_its_oxygens_on_Hf": 0.38}, "In": {"effective_coordination_number": 4.82, "oxygen_bond_angstrom": 2.124, "share_of_its_oxygens_on_Si": 0.45, "share_of_its_oxygens_on_Hf": 0.5}}, "Si_O_Si_bridges": 41, "oxygens_on_one_Si": 14, "O_O_bonds": 0}, "structure_from_the_learned_potentials": {"cell_angstrom": [10.5, 10.5, 29.0], "elements": "O O O Si O Si O Si O O O Si Si O Si O Si O O Si O O O Si Si O O O Si Si O Si O Si O Si O Si O Si O O Si O Si O O O O Si O O O O O O O O O O Si O Si O Si O O O O O Si O Hf Hf O Hf O O O O O O Hf O Hf Hf O Hf O Hf O O O O O Hf Hf Hf O O Hf O Hf O O O O Hf Hf O O O Hf O O O Hf O O Hf O O O Hf O O O O O O Hf O Hf O O O Hf O O Hf O O Hf O In Ge O Ge In O O O O O O O O In O In In O In O O", "tags": "111010011010001111101001000000111001010101100100101101010011110010001110222112122122121111221112111212121121212122121122212221212111212212121221111111111111111111111", "positions_angstrom": [[2.837, 5.473, 9.977], [4.018, 4.38, 12.153], [1.61, 8.563, 10.058], [3.048, 6.274, 8.578], [6.666, 7.006, 10.359], [3.704, 4.766, 6.112], [3.866, 1.414, 7.623], [3.181, 1.148, 10.438], [6.547, 9.243, 13.537], [5.513, 8.206, 5.498], [7.788, 6.705, 13.555], [8.765, 9.824, 6.43], [5.03, 0.634, 8.44], [2.208, 0.648, 5.674], [1.238, 7.548, 11.273], [4.469, 0.306, 9.909], [5.586, 6.808, 9.103], [5.912, 1.19, 12.891], [8.541, 1.669, 9.938], [8.962, 6.721, 6.622], [1.097, 9.341, 14.485], [8.94, 5.704, 7.901], [10.147, 10.12, 5.586], [10.497, 8.246, 13.908], [7.987, 1.631, 8.417], [7.657, 6.452, 5.651], [0.04, 3.918, 9.058], [5.44, 9.821, 7.548], [5.764, 9.775, 5.941], [8.961, 4.293, 8.698], [2.954, 0.84, 12.015], [3.602, 7.309, 13.405], [1.85, 0.708, 9.672], [3.611, 1.467, 6.022], [2.461, 5.691, 5.509], [6.48, 7.641, 13.986], [8.666, 0.412, 7.62], [9.321, 0.675, 10.969], [1.766, 6.825, 7.756], [0.988, 9.884, 9.318], [6.324, 6.992, 7.695], [7.997, 4.588, 9.942], [3.113, 4.156, 10.869], [6.371, 1.542, 8.49], [6.106, 6.777, 6.09], [8.169, 0.016, 11.918], [8.414, 3.063, 7.768], [5.112, 5.533, 5.686], [0.531, 6.243, 10.584], [1.471, 6.856, 6.147], [2.616, 7.22, 12.108], [10.022, 10.07, 9.977], [4.819, 0.511, 5.346], [3.042, 6.292, 14.573], [8.879, 8.308, 7.026], [5.443, 5.189, 9.606], [3.632, 4.993, 7.733], [3.628, 3.132, 5.7], [0.157, 8.192, 12.283], [9.616, 4.64, 11.971], [7.233, 0.21, 13.218], [5.179, 7.011, 13.141], [1.202, 9.896, 6.092], [1.726, 8.403, 5.613], [6.733, 5.332, 10.614], [1.096, 9.805, 7.697], [4.09, 7.516, 8.776], [7.354, 10.024, 5.614], [1.515, 3.872, 11.412], [3.461, 2.734, 10.168], [0.204, 4.664, 10.728], [10.402, 6.494, 5.88], [4.06, 9.483, 23.22], [9.317, 9.478, 23.232], [5.207, 0.73, 23.654], [3.487, 9.297, 19.688], [9.89, 9.198, 18.583], [0.28, 2.478, 21.836], [1.49, 7.519, 16.638], [5.532, 5.982, 21.835], [5.203, 4.233, 23.649], [6.656, 6.138, 18.055], [4.056, 5.979, 23.22], [8.063, 2.478, 21.649], [5.188, 0.627, 17.518], [1.398, 0.73, 22.118], [6.793, 4.17, 20.014], [0.51, 7.512, 18.373], [7.993, 0.982, 14.452], [7.914, 5.828, 19.482], [0.283, 9.48, 21.837], [8.058, 5.982, 21.649], [1.665, 0.608, 19.883], [9.397, 4.114, 19.761], [3.526, 4.085, 19.699], [1.392, 7.729, 22.114], [7.824, 2.626, 15.825], [2.965, 2.237, 19.355], [7.464, 7.774, 20.03], [2.766, 0.735, 23.593], [0.2, 0.665, 18.287], [10.46, 7.724, 23.647], [3.302, 5.995, 19.399], [5.202, 7.73, 23.651], [3.901, 6.373, 17.584], [6.828, 0.784, 20.062], [8.021, 0.73, 23.611], [5.508, 7.56, 17.468], [4.057, 2.479, 23.222], [4.298, 0.66, 19.432], [2.806, 5.976, 21.631], [1.232, 4.598, 16.217], [1.394, 4.228, 22.115], [2.811, 9.491, 21.632], [1.838, 7.962, 19.84], [5.538, 9.483, 21.841], [7.863, 2.558, 19.335], [6.055, 3.161, 15.198], [2.763, 4.231, 23.588], [9.314, 2.476, 23.232], [0.278, 5.977, 21.832], [9.483, 6.284, 18.18], [8.017, 7.73, 23.605], [6.648, 4.23, 22.131], [10.46, 4.227, 23.65], [8.547, 3.998, 14.458], [2.81, 2.478, 21.631], [9.386, 1.139, 16.797], [2.764, 7.732, 23.583], [6.757, 1.873, 17.585], [7.934, 9.686, 19.473], [1.348, 5.646, 18.9], [9.312, 5.976, 23.231], [6.48, 9.459, 18.034], [8.017, 4.229, 23.605], [8.066, 9.488, 21.65], [10.436, 4.326, 18.084], [10.464, 0.727, 23.652], [4.557, 7.672, 19.805], [6.652, 0.731, 22.135], [1.55, 0.282, 16.809], [5.537, 2.48, 21.842], [6.647, 7.731, 22.132], [0.622, 2.002, 14.724], [1.453, 2.174, 12.876], [1.541, 6.131, 15.467], [3.835, 9.151, 17.684], [8.297, 5.044, 13.134], [4.222, 0.295, 13.654], [0.257, 6.687, 14.4], [6.076, 7.594, 15.554], [4.474, 0.194, 15.706], [10.354, 1.435, 11.899], [3.272, 2.329, 14.144], [3.708, 2.169, 17.468], [1.126, 2.647, 18.267], [6.785, 4.696, 12.134], [5.125, 3.314, 13.465], [9.15, 8.939, 14.427], [10.0, 0.244, 15.057], [2.203, 2.361, 16.05], [9.201, 1.022, 19.542], [2.694, 9.296, 15.923], [3.587, 8.824, 14.014], [8.646, 3.594, 17.451]]}, "structure_after_r2SCAN": {"cell_angstrom": [10.5, 10.5, 29.0], "elements": "O O O Si O Si O Si O O O Si Si O Si O Si O O Si O O O Si Si O O O Si Si O Si O Si O Si O Si O Si O O Si O Si O O O O Si O O O O O O O O O O Si O Si O Si O O O O O Si O Hf Hf O Hf O O O O O O Hf O Hf Hf O Hf O Hf O O O O O Hf Hf Hf O O Hf O Hf O O O O Hf Hf O O O Hf O O O Hf O O Hf O O O Hf O O O O O O Hf O Hf O O O Hf O O Hf O O Hf O In Ge O Ge In O O O O O O O O In O In In O In O O", "tags": "111010011010001111101001000000111001010101100100101101010011110010001110222112122122121111221112111212121121212122121122212221212111212212121221111111111111111111111", "positions_angstrom": [[2.807, 5.48, 9.956], [4.011, 4.458, 12.095], [1.614, 8.607, 10.012], [3.048, 6.274, 8.578], [6.673, 7.03, 10.335], [3.704, 4.766, 6.112], [3.866, 1.414, 7.623], [3.141, 1.157, 10.383], [6.444, 9.333, 13.404], [5.513, 8.206, 5.498], [7.754, 6.817, 13.415], [8.765, 9.824, 6.43], [5.03, 0.634, 8.44], [2.208, 0.648, 5.674], [1.18, 7.591, 11.202], [4.431, 0.299, 9.888], [5.585, 6.818, 9.098], [5.849, 1.267, 12.704], [8.577, 1.705, 9.919], [8.962, 6.721, 6.622], [1.043, 9.479, 14.273], [8.94, 5.704, 7.901], [10.147, 10.12, 5.586], [10.433, 8.356, 13.768], [7.987, 1.631, 8.417], [7.657, 6.452, 5.651], [0.04, 3.918, 9.058], [5.44, 9.821, 7.548], [5.764, 9.775, 5.941], [8.961, 4.293, 8.698], [2.867, 0.792, 11.932], [3.566, 7.343, 13.291], [1.796, 0.776, 9.61], [3.611, 1.467, 6.022], [2.461, 5.691, 5.509], [6.422, 7.722, 13.835], [8.666, 0.412, 7.62], [9.288, 0.64, 10.927], [1.766, 6.825, 7.756], [0.969, 9.917, 9.297], [6.324, 6.992, 7.695], [7.99, 4.596, 9.931], [3.094, 4.173, 10.843], [6.371, 1.542, 8.49], [6.106, 6.777, 6.09], [8.067, -0.015, 11.769], [8.414, 3.063, 7.768], [5.112, 5.533, 5.686], [0.5, 6.274, 10.509], [1.471, 6.856, 6.147], [2.547, 7.249, 12.027], [9.991, 10.064, 9.919], [4.819, 0.511, 5.346], [3.016, 6.31, 14.444], [8.879, 8.308, 7.026], [5.443, 5.199, 9.591], [3.632, 4.993, 7.733], [3.628, 3.132, 5.7], [0.062, 8.263, 12.144], [9.62, 4.679, 11.942], [7.152, 0.283, 13.061], [5.138, 7.074, 12.981], [1.202, 9.896, 6.092], [1.726, 8.403, 5.613], [6.734, 5.362, 10.593], [1.096, 9.805, 7.697], [4.09, 7.516, 8.776], [7.354, 10.024, 5.614], [1.495, 3.887, 11.37], [3.456, 2.743, 10.168], [0.194, 4.698, 10.694], [10.402, 6.494, 5.88], [3.964, 9.656, 22.988], [9.22, 9.652, 23.001], [5.11, 0.904, 23.422], [3.417, 9.455, 19.489], [9.805, 9.344, 18.384], [0.184, 2.652, 21.604], [1.416, 7.652, 16.449], [5.436, 6.155, 21.604], [5.106, 4.406, 23.418], [6.579, 6.271, 17.83], [3.96, 6.153, 22.988], [7.966, 2.652, 21.418], [5.12, 0.776, 17.328], [1.301, 0.904, 21.886], [6.716, 4.345, 19.789], [0.415, 7.658, 18.159], [7.93, 1.092, 14.251], [7.84, 5.99, 19.25], [0.187, 9.653, 21.605], [7.962, 6.155, 21.417], [1.593, 0.757, 19.663], [9.345, 4.284, 19.596], [3.454, 4.244, 19.467], [1.296, 7.902, 21.882], [7.79, 2.709, 15.703], [2.892, 2.391, 19.148], [7.388, 7.937, 19.786], [2.67, 0.908, 23.361], [0.125, 0.799, 18.09], [10.363, 7.898, 23.416], [3.212, 6.153, 19.189], [5.106, 7.904, 23.419], [3.808, 6.511, 17.371], [6.748, 0.939, 19.834], [7.924, 0.904, 23.379], [5.42, 7.695, 17.295], [3.961, 2.653, 22.99], [4.224, 0.817, 19.232], [2.709, 6.15, 21.399], [1.171, 4.718, 16.068], [1.298, 4.402, 21.883], [2.715, 9.664, 21.401], [1.763, 8.128, 19.603], [5.441, 9.656, 21.609], [7.787, 2.718, 19.156], [6.012, 3.22, 15.092], [2.667, 4.405, 23.357], [9.218, 2.649, 23.0], [0.181, 6.15, 21.6], [9.408, 6.419, 17.948], [7.921, 7.904, 23.374], [6.552, 4.404, 21.9], [10.363, 4.4, 23.418], [8.536, 4.157, 14.433], [2.714, 2.651, 21.4], [9.303, 1.26, 16.586], [2.667, 7.906, 23.351], [6.704, 1.99, 17.412], [7.858, 9.848, 19.242], [1.25, 5.807, 18.723], [9.216, 6.15, 22.999], [6.401, 9.608, 17.81], [7.92, 4.403, 23.374], [7.97, 9.661, 21.418], [10.36, 4.468, 17.918], [10.368, 0.901, 23.421], [4.494, 7.822, 19.578], [6.556, 0.905, 21.903], [1.468, 0.432, 16.602], [5.44, 2.654, 21.61], [6.551, 7.905, 21.9], [0.532, 2.189, 14.591], [1.422, 2.187, 12.772], [1.503, 6.238, 15.313], [3.748, 9.298, 17.496], [8.294, 5.148, 13.079], [4.198, 0.308, 13.5], [0.228, 6.795, 14.236], [6.01, 7.684, 15.39], [4.422, 0.294, 15.529], [10.293, 1.299, 11.964], [3.222, 2.379, 13.996], [3.643, 2.317, 17.268], [1.052, 2.787, 18.08], [6.785, 4.738, 12.107], [5.088, 3.345, 13.375], [9.097, 9.034, 14.328], [9.948, 0.392, 14.827], [2.13, 2.536, 15.879], [9.133, 1.188, 19.325], [2.606, 9.427, 15.753], [3.537, 8.85, 13.908], [8.572, 3.717, 17.314]]}, "run_times": ["melt and quench of 2 cells with the learned potential PET-MAD, 64 runs (165 atoms): 2,403 to 6,592 s each on 4 vCPUs (AMD EPYC, Intel Xeon).", "r²SCAN relaxation, 128 runs (165 atoms): 144 to 1,420 s each on 16 vCPUs (AMD EPYC, Intel Xeon).", "HSE06 single point, 4 runs (165 atoms): 436 to 690 s each on 16 vCPUs (AMD EPYC, Intel Xeon)."]}